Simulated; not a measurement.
{"formula": "TiO2", "space_group": "I4_1/amd", "property": "point defect", "of": {"defect": "interstitial Ag"}, "method": {"name": "DD-RSH-CAM supercell at one k-point, with the atoms relaxed from where r²SCAN left them after a search in PBEsol, and corrected for its size, with r²SCAN's changes of energy in a larger supercell of 144 atoms", "program": "VASP 6.6.1, with our DFT code for the band gap and the permittivities, and pydefect 0.10.1 for the correction", "known_error": "Only four levels of V to Ni in semiconductors were checked, which were 0.5 eV from measured ones on average and up to 1.2; those tests had no larger supercell, no relaxation in the hybrid and no 4d or 5d guest. This method failed a later check on impurities of many sorts, though it would have passed without the cases in Ge. It missed 6 of 24 measured levels, and we allowed at most a fifth. With each missed one put at a band edge, it was off by 19% of the gap on average, and a guess of mid-gap by 28%. That leaves out 82 more, which it hadn't settled or hadn't been run for. Of the 17 in hosts other than Ge it missed 3, and was off by 14%, against that guess's 25%."}, "notes": ["Charges from +3 to −1 were calculated, in a supercell of 72 atoms whose images lie 9.6 Å apart. There, at one mean-value k-point, away from Γ, VASP relaxed 14 defect structures with PBEsol, and then, with r²SCAN, the best at each charge that the defect held. A relaxation stops, often at its first step in the second functional, once it is predicted to gain under 4 meV more in the first or 8 meV in the second, and that gain is counted. One that runs out of steps may have up to 50 meV left. The size correction (after Kumagai and Oba) uses a static permittivity of 27 to 57 by axis.", "Where Ag has a partly filled d or f shell, its levels are less sure, since its starting structures and spins come from semilocal functionals, and a hybrid too can misplace such a shell.", "No charge more positive than +3 was calculated, though it may reach one, so a level may be missing. Each charge's spin was chosen at a k-point that splits degenerate levels, and in PBEsol unless another came close there, so a higher one may be the true one. Only its likeliest places were calculated, so a lower one may have been missed. Only the nearest neighbours are listed, so longer bonds may be left out.", "The remaining notes are on the crystal's structure and ground state.", "The gap in r²SCAN is typically 20 to 30% too narrow, by our tests."], "caution": "Some of these results are doubtful; see the notes after them.", "values": {"host_band_gap_eV": 4.64, "stable_charges": [3, 2, 1, 0], "further_charges_may_be_stable": true, "transition_levels": [{"charges": "+3/+2", "above_valence_band_eV": 1.92, "below_conduction_band_eV": 2.72}, {"charges": "+2/+1", "above_valence_band_eV": 2.44, "below_conduction_band_eV": 2.2}, {"charges": "+1/0", "above_valence_band_eV": null, "below_conduction_band_eV": null}], "capture_of_a_carrier": {"charge_before": 1, "captures": "hole", "zero_phonon_line_eV": 2.44, "relaxation_energy_eV": 1.11, "mean_phonon_energy_meV": 67, "huang_rhys_factor": 16.5, "classical_barrier_to_nonradiative_capture_eV": 0.4, "emission_peak_if_radiative_eV": 1.33, "emission_width_at_300_K_eV": 0.69}}, "structure": {"origin_choice": 2, "cell": {"a": 3.778, "c": 9.583}, "sites": [["Ti", "4a", 0, 0.75, 0.125], ["O", "8e", 0, 0.25, 0.0823]], "relaxed_in": "r²SCAN", "starting_structure": "a measured one from the Crystallography Open Database"}, "ground_state": {"method": "r²SCAN", "program": "our DFT code", "energy_above_hull_meV_per_atom": 0, "magnetic_order": "none"}, "notes_on_the_results": {"notes": ["VASP then relaxed the perfect cell and three of the defect's structures in DD-RSH-CAM, on the same lattice. The perfect cell's atoms moved by up to 0.02 Å, which gained 0.13 eV, and the defect's structures were given the same moves beforehand. The valence-band top is the perfect cell's highest level, moved by r²SCAN's step from its k-point to the true top. The gap of 4.64 eV is DD-RSH-CAM's by our DFT code on r²SCAN's structure, plus the 0.07 eV by which relaxing widened it at the cell's k-point. DD-RSH-CAM's share of exact exchange falls from 100% at short range to 17% at long range, which is the inverse of the crystal's electronic permittivity, and is half way between at 0.3 Å. Where a band edge is made of d levels whose shell isn't full, DD-RSH-CAM's gap can be far too wide: by 1 to 3 eV in the monoxides from MnO to NiO (Liu et al., 2020, J. Phys.: Condens. Matter 32, 015502). In our tests it is 0.7 eV too wide in TiO₂, whose shell is empty, and in LiCoO₂, whose cobalt has no moment, it is 6.5 eV where HSE06 gives 4.2.", "With r²SCAN, VASP also relaxed the states that are stable or nearly so in a larger supercell, of 144 atoms whose images lie 12.2 Å apart, and corrected them likewise. That changed their energies by +0.01 eV at +3, 0.00 eV at +2 and −0.03 eV at +1. DD-RSH-CAM wasn't run in that cell, and its energies at those charges are given the same changes.", "As the Fermi level rises through the gap, the defect's charge goes from +3 to +2, then +1, then 0. (+3/+2) lies 1.92 eV above the valence-band top and 2.72 eV below the conduction-band bottom. (+2/+1) lies 2.44 eV above the valence-band top and 2.20 eV below the conduction-band bottom. (+1/0) isn't settled: at a charge of 0, its electron might trap itself in so polar a crystal, and no distortion that would trap it was calculated. It isn't known whether the defect can turn negative.", "Counting from the valence-band top, the study from r²SCAN's energies, in HSE06's gap of 3.6 eV, has (+3/+2) at 1.68 eV; (+2/+1) at 1.95 eV; (+1/0) not settled. That puts (+3/+2) 1.96 eV and (+2/+1) 1.69 eV below HSE06's conduction-band bottom.", "At a charge of +1, it has 4 O at 2.18 Å. At a charge of +2, with one unpaired electron and 38% of the atoms' spin on one Ag, it has 4 O at 2.06 Å. At a charge of +3, it has 4 O at 1.95 Å.", "The defect's own relaxation in DD-RSH-CAM gained 0.06 eV at +3, 0.04 eV at +2 and 0.03 eV at +1.", "At a charge of +1 the defect can capture a hole from the valence-band top, which frees 2.44 eV. The atoms then move, by 1.4 amu^½ Å in mass-weighted distance, and give 1.11 eV to phonons, so the emission peaks at 1.33 eV. Of that relaxation, 0.34 eV is the correction for the cell's size, mostly for the ions' polarisation beyond it. The motion and its forces are only those within the cell. By the forces that set off that motion, the phonons' mean energy is 67 meV, and so the Huang–Rhys factor is 17. That makes the band 0.64 eV wide at half its height in the cold, and 0.69 eV at 300 K. The two states' parabolas cross 0.40 eV up, which is the classical barrier to capture without light. Any error in DD-RSH-CAM's gap passes into these energies. Stiff modes rule the phonons' mean energy, so the Huang–Rhys factor is a lower bound. This isn't the light of a transition within Ag's own d or f shells, which wasn't calculated. This hybrid's light wasn't checked against measurement.", "The functionals r²SCAN, HSE06 and DD-RSH-CAM agree that this defect can turn positive (a donor level), and that it is stable at a charge of +3, +2, +1 and 0. A level counts here however deep it is, and needn't dope the crystal. Further charges may be stable in each. Of the levels that can be compared, (+3/+2) differs most: r²SCAN, HSE06 and DD-RSH-CAM put it 46%, 46% and 41% of the way up their gaps, and differ by 5% of the gap. Levels that aren't settled in r²SCAN, HSE06 or DD-RSH-CAM are left out of this comparison, and the functionals may differ more on those. These results aren't independent: each hybrid starts from r²SCAN's structures and spins and tries no other charge, and r²SCAN takes HSE06's band edges.", "Across a series of dopants between the atoms in this crystal, r²SCAN, HSE06 and DD-RSH-CAM mostly agree on the trend of the levels that all three give as values. Among 14 dopants, 55 pairs of those levels have the same charges and lie at least 5% of the gap apart in some functional, and all three put 48 of these pairs in the same order. That leaves out any level that one of them doesn't settle, on which they may agree less. On whether a dopant can turn positive, negative, both or neither anywhere in the gap, they agree for 9 of the 9 whose stable charges all three give."]}, "run_times": {"this_property": ["Our DFT code, r²SCAN DFPT permittivity and Born charges with their ground state (6 atoms, 200 k-points, further k-points of its own for the field's response): 10 s on 4 vCPUs (AMD EPYC).", "Our DFT code, RPA@r²SCAN dielectric matrix at one q-point with its ground state (6 atoms, 9 k-points, 614 empty bands, 150 eV screening cutoff): 5 s on 4 vCPUs (AMD EPYC).", "Our DFT code, DD-RSH-CAM single point (6 atoms, 147 k-points): 11 s on 16 vCPUs (AMD EPYC).", "Our DFT code, DD-RSH-CAM's screened stand-in single point with band energies (6 atoms, 147 k-points, bands at 5 k-points): 33 s on 16 vCPUs (AMD EPYC).", "Our DFT code, r²SCAN single point (6 atoms, 147 k-points): 3 s on 4 vCPUs (AMD EPYC).", "Our DFT code, HSE06 single point with band energies (6 atoms, 147 k-points, bands at 5 k-points): 23 s on 16 vCPUs (AMD EPYC).", "Our DFT code, r²SCAN single point with band energies (6 atoms, 243 k-points, bands at 4 k-points): 7 s on 4 vCPUs (AMD EPYC).", "Our DFT code, r²SCAN DFPT Γ-point phonons, permittivity and Born charges with their ground state (6 atoms, 200 k-points, further k-points of its own for the field's response): 23 s on 4 vCPUs (Intel Xeon).", "pydefect, finite-size charge corrections, 24 runs: 2 to 3 s each on 4 vCPUs (AMD EPYC), summing to 56 s.", "Its runs, timed or not, include those on the perfect crystal, and the semilocal search for the defect's structures."]}}